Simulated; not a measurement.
{"material": "amorphous Ge₂₀Si₁₆Sb₇Se₅₇", "family": "infrared chalcogenide glasses", "design": {"base": "Se", "second": "Sb", "second_percent": 7, "third": "Si", "third_percent": 16, "fourth": "Ge", "fourth_percent": 20}, "nominal_atomic_percent": {"Ge": 20.0, "Sb": 7.0, "Se": 57.0, "Si": 16.0}, "method": "One cell of this glass, which learned potentials quenched from the melt and DFT then relaxed. One cell's values scatter about the glass's. The melts were cooled under a load, which was chosen to bring six trial glasses near their measured densities. So fast a quench leaves more disorder than a real glass has, and the composition may really crystallise or unmix. VASP then calculated the cells in r²SCAN+rVV10 at one k-point, without spin. A cell counts as relaxed if no force is over 0.15 eV/Å. A learned potential proposes how the ions follow a strain or a field, and directions in which it slides are pinned. That can leave one cell's modulus a fifth too high. The moduli are Voigt's averages, an upper bound. Neighbours are counted within 0.4 Å of the sum of their covalent radii but not across four-membered rings, and their means are over the atoms. The mean bond length averages each kind of bond's median. The formation energy is from the elements' crystals and molecules, whose runs had their own cutoff and k-meshes, with no correction. The electrons' responses are plain r²SCAN's. The spectrum is of independent electrons on a finer mesh, with the empty bands raised by HSE06's shift. Tauc's line is fitted where α is 100,000 to 400,000 per cm. The index is at 1550 nm, from that spectrum alone. The index leaves out the defects' absorption, below the Tauc gap or under 0.25 eV in r²SCAN. A nearly gapless cell's index can be a fifth from the others'.", "check_against_measurements": {"summary": "Against measurements on chalcogenide films and glasses, this method's mean error, and its root-mean-square error in a change, were: density 3% low and 4% (32 cases, and 1 with no value); Young's modulus 14% low and 20% (32 cases); index 7% high and 11% (18 cases); dielectric constant κ 4% high and 24% (8 cases, and 2 with no value); Tauc gap 22% low and 29% (27 cases). Over amorphous materials of all sorts, they were 1% high and 2% for 50 bond lengths, and 1% high and 13% for 53 coordination numbers. Between like materials the Tauc gap did no better than predicting no change. There were too few cases to judge dielectric constant κ. No formation energy or thermal conductivity was compared.", "properties": {"density": {"bar": "met", "least_change_taken_as_resolved": "10%"}, "Young's modulus": {"bar": "missed, with an error in a change of 20%, against a bar of 13% and 44% for predicting no change", "least_change_taken_as_resolved": "22%"}, "refractive index": {"bar": "missed, with an error in a change of 11%, against a bar of 3.5% and 22% for predicting no change", "least_change_taken_as_resolved": "13%"}, "mean bond length": {"bar": "missed, with an error in a change of 2.7% among films, against a bar of 2% and 22% for predicting no change", "least_change_taken_as_resolved": "4%"}, "mean coordination number": {"bar": "missed, with an error in a change of 13% (15% among films), against a bar of 10% and 69% for predicting no change", "least_change_taken_as_resolved": "17%"}}, "failed": {"Tauc gap, between like materials": "an error in a change of 29%, against a bar of 9% and 24% for predicting no change"}}, "atoms_in_the_cell": {"Ge": 20, "Sb": 8, "Se": 58, "Si": 16}, "density_g_per_cm3": 4.265, "youngs_modulus_gpa": 22.218, "mean_coordination": 2.765, "mean_bond_length_angstrom": 2.44, "formation_energy_ev_per_atom": -0.243, "static_dielectric_constant": 12.665, "refractive_index": 2.809, "tauc_gap_ev": 1.4, "bulk_modulus_gpa": 17.002, "shear_modulus_gpa": 8.664, "electronic_dielectric_constant": 7.606, "hse06_gap_between_levels_at_gamma_ev": 1.282, "failures": [], "structure_from_the_learned_potential": {"cubic_cell_side_angstrom": 14.265, "positions_angstrom": {"Ge": [[9.67, 1.783, 0.671], [6.663, 8.086, 8.227], [0.659, 7.394, 12.906], [11.467, 4.525, 12.447], [3.207, 14.189, 8.984], [3.215, 7.402, 11.2], [4.2, 8.146, 8.984], [6.864, 14.033, 8.661], [12.793, 1.444, 2.389], [10.835, 12.669, 1.772], [11.686, 10.888, 9.022], [12.731, 8.138, 5.415], [0.756, 9.704, 10.273], [1.884, 11.016, 7.331], [8.662, 5.804, 0.43], [6.528, 8.514, 13.313], [3.33, 11.87, 3.951], [4.413, 0.513, 5.926], [1.036, 3.97, 5.587], [10.342, 13.844, 9.133]], "Sb": [[9.636, 11.111, 11.936], [12.092, 5.583, 0.573], [12.357, 11.959, 11.532], [4.204, 4.678, 2.814], [13.809, 0.012, 9.276], [0.461, 4.628, 13.882], [8.906, 11.656, 9.249], [13.1, 2.838, 8.707]], "Se": [[8.773, 8.351, 9.395], [8.425, 8.819, 3.217], [2.569, 9.009, 12.872], [1.563, 4.949, 2.672], [8.637, 13.034, 6.136], [12.768, 3.06, 5.954], [8.513, 13.238, 12.968], [1.54, 13.462, 7.253], [6.987, 10.349, 0.584], [2.502, 13.075, 11.003], [3.956, 5.755, 12.761], [11.163, 5.988, 10.577], [0.468, 1.855, 0.861], [6.021, 2.945, 13.229], [6.511, 1.833, 6.866], [1.372, 3.576, 8.396], [2.608, 2.336, 11.865], [6.315, 6.679, 0.946], [14.129, 9.895, 7.813], [9.493, 1.767, 4.506], [0.911, 7.096, 10.39], [11.228, 3.442, 1.842], [4.851, 12.917, 7.716], [9.732, 4.897, 7.175], [1.066, 12.588, 3.644], [9.655, 2.817, 12.517], [3.248, 10.161, 5.613], [11.666, 0.194, 0.371], [11.736, 12.905, 3.964], [5.709, 0.627, 10.666], [10.761, 9.58, 6.025], [13.469, 3.415, 11.839], [8.567, 13.065, 2.338], [7.461, 5.219, 10.753], [3.926, 2.253, 1.914], [5.129, 13.379, 4.012], [9.746, 1.75, 8.342], [6.619, 5.907, 7.24], [4.161, 4.092, 5.387], [7.063, 9.615, 6.468], [2.998, 6.986, 7.261], [10.977, 10.479, 0.91], [13.162, 6.545, 7.376], [0.027, 9.075, 2.15], [9.064, 7.758, 13.1], [7.779, 5.146, 3.867], [5.785, 11.135, 11.376], [3.486, 10.601, 1.939], [0.294, 11.876, 0.083], [11.274, 6.161, 4.303], [4.923, 13.412, 13.917], [11.639, 0.226, 11.054], [12.137, 13.064, 7.672], [1.323, 1.734, 4.541], [4.718, 3.83, 9.509], [12.847, 8.742, 12.877], [3.157, 10.308, 9.347], [4.877, 7.604, 4.15]], "Si": [[6.917, 7.131, 3.126], [4.687, 13.134, 11.677], [9.146, 6.203, 5.406], [1.26, 11.023, 1.989], [4.737, 6.211, 5.994], [1.79, 2.626, 2.529], [6.64, 11.992, 13.35], [13.19, 10.087, 0.421], [11.837, 5.126, 6.311], [2.958, 2.343, 9.58], [8.855, 8.542, 5.474], [9.634, 13.76, 4.218], [7.823, 4.332, 12.849], [9.073, 6.782, 11.011], [8.588, 1.038, 6.472], [4.406, 3.757, 11.783]]}}, "structure_relaxed_by_dft": {"cubic_cell_side_angstrom": 14.265, "positions_angstrom": {"Ge": [[9.912, 1.82, 0.87], [6.852, 8.292, 8.666], [0.713, 7.477, 12.706], [11.787, 4.013, 12.482], [3.159, 14.225, 9.038], [3.232, 7.491, 10.865], [4.205, 8.371, 8.619], [6.849, 13.988, 8.633], [13.174, 1.353, 2.353], [10.917, 12.681, 1.72], [11.41, 10.552, 8.746], [12.687, 7.886, 5.356], [0.512, 9.703, 10.011], [1.835, 11.142, 7.236], [8.738, 5.614, 0.597], [6.843, 8.346, 13.338], [3.304, 12.113, 3.857], [4.353, 0.664, 6.015], [1.603, 4.203, 5.803], [10.197, 13.653, 9.084]], "Sb": [[9.322, 10.736, 11.763], [12.337, 5.383, 0.44], [12.066, 11.482, 11.448], [2.457, 6.172, 1.528], [13.63, 14.081, 9.402], [0.808, 4.938, 13.709], [8.715, 11.494, 9.086], [13.048, 2.671, 8.94]], "Se": [[9.695, 8.24, 9.56], [8.409, 8.592, 3.238], [2.571, 9.04, 12.654], [0.75, 5.214, 3.307], [8.564, 13.04, 6.05], [12.735, 2.892, 6.157], [8.534, 12.988, 12.928], [1.453, 13.588, 7.32], [6.929, 10.221, 0.651], [2.488, 13.144, 11.101], [4.106, 5.922, 12.527], [11.579, 5.648, 10.765], [0.781, 2.15, 0.92], [6.141, 2.997, 13.187], [6.479, 1.929, 6.784], [1.308, 3.449, 8.636], [2.838, 2.318, 12.031], [6.365, 6.515, 0.957], [14.091, 9.955, 7.551], [9.525, 1.775, 4.536], [0.856, 7.093, 10.255], [11.626, 3.393, 1.983], [4.771, 12.946, 7.765], [9.608, 4.763, 7.267], [1.029, 12.775, 3.491], [9.723, 2.644, 12.67], [3.231, 10.378, 5.49], [11.843, 0.181, 0.341], [11.738, 12.896, 3.951], [5.798, 0.581, 10.673], [10.78, 9.511, 5.829], [13.473, 2.543, 11.884], [8.642, 13.118, 2.25], [7.84, 5.283, 10.822], [3.756, 3.927, 1.823], [5.031, 13.689, 3.965], [9.603, 1.615, 8.443], [6.447, 6.114, 7.5], [4.099, 4.102, 5.621], [7.139, 9.577, 6.547], [2.777, 7.179, 7.086], [10.967, 10.477, 0.862], [13.016, 6.464, 7.413], [0.058, 9.167, 2.145], [9.409, 7.558, 13.372], [7.597, 5.023, 4.097], [5.651, 11.059, 11.43], [3.482, 10.767, 1.884], [0.236, 11.871, 14.214], [11.165, 5.948, 4.376], [4.999, 13.425, 13.949], [11.453, 14.082, 11.086], [12.04, 12.982, 7.633], [1.623, 1.956, 4.539], [4.732, 3.803, 9.462], [12.819, 8.611, 12.909], [2.922, 10.4, 9.278], [4.805, 7.537, 4.159]], "Si": [[6.803, 6.978, 3.207], [4.698, 13.139, 11.708], [9.068, 6.102, 5.514], [1.245, 11.143, 1.895], [4.634, 6.233, 6.105], [1.77, 3.198, 2.688], [6.609, 11.868, 13.394], [13.174, 10.064, 0.377], [11.763, 4.897, 6.403], [2.977, 2.353, 9.736], [8.811, 8.456, 5.521], [9.643, 13.784, 4.187], [7.994, 4.318, 12.889], [9.601, 6.719, 11.171], [8.532, 1.036, 6.464], [4.542, 3.825, 11.751]]}}, "run_times": ["melt and quench on a learned NEP in LAMMPS, and an anneal on PET-MAD-S 1.6, 6 runs (98 to 102 atoms): 782 to 942 s each on 4 vCPUs (AMD EPYC, Intel Xeon).", "r²SCAN+rVV10 relaxation in VASP, 6 runs (98 to 102 atoms): 578 to 3,974 s each on 16 vCPUs (AMD EPYC).", "r²SCAN response to a field in VASP, 3 runs (98 to 102 atoms): 1,705 to 3,744 s each on 16 vCPUs (AMD EPYC).", "r²SCAN+rVV10 force constants in VASP, 3 runs (98 to 102 atoms): 400 to 627 s each on 16 vCPUs (AMD EPYC, Intel Xeon).", "r²SCAN+rVV10 elastic constants in VASP, 6 runs (98 to 102 atoms): 632 to 1,407 s each on 16 vCPUs (AMD EPYC, Intel Xeon).", "HSE06 levels in VASP, 4 runs (98 to 102 atoms): 163 to 560 s each on 16 vCPUs (AMD EPYC, Intel Xeon).", "r²SCAN optical spectrum in VASP, 4 runs (98 to 102 atoms): 405 to 842 s each on 16 vCPUs (AMD EPYC, Intel Xeon).", "r²SCAN response to a field in VASP, with no result: 181 s on 16 vCPUs (AMD EPYC)."]}